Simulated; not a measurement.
{"formula": "BaMg2Zn", "space_group": "Cmcm", "property": "orbital make-up of the electronic states", "method": {"name": "r²SCAN, with Löwdin's projections of the states", "program": "our DFT code", "known_error": "In our tests on 61 crystals, our DFT code and VASP agreed within 0.05 eV on a centre and 1 point on a share nine times in ten, but another choice of orbitals often changes a share by 10 to 60% of itself, and typically moves a centre by 0.1 eV, or by 0.3 for an early metal's d and 0.7 for a metal's p."}, "notes": ["Our DFT code projects the states on free atoms' orbitals, made orthogonal by Löwdin's method, and our own script averages over energy, so counts and shares are approximate.", "A shell's centre is the mean energy of the middle 80% of its filled states, over all its element's atoms, and its marks are the means around their 10% and 90% points. Its count includes its share of the bonds, so a formally empty shell has one too.", "In our tests against measurement (in arXiv:1505.05245 and arXiv:2007.11150), r²SCAN put the d states of Zn and Cd 1.6 to 3.2 eV too high.", "Energies are from the Fermi level, and states are counted down to −17 eV. A shell may have gaps between its marks, so its centre is a mean and needn't be a level. Weight in a distant band can pull a mark far out, and the centre too.", "Densities of states are of both spins, and are converged to about 5%, except beside narrow peaks and in dips. Those at the Fermi level are averaged over about 0.1 eV, so beside a steep edge they take in its tail.", "The empty d shell of Ba is projected on for the shares, and not for the counts.", "The d shell of Ba is wide enough to take in part of the neighbours' states, so its weight at the Fermi level can be too high.", "These states are calculated without spin–orbit coupling, which would split Ba 5p."], "caution": "Some of these results are doubtful; see the notes after them.", "structure": {"cell": {"a": 4.611, "b": 12.392, "c": 8.292}, "sites": [["Ba", "4c", 0, 0.0409, 0.25], ["Mg", "8f", 0, 0.3234, 0.0625], ["Zn", "4c", 0, 0.7637, 0.25]], "relaxed_in": "r²SCAN", "starting_structure": "a calculated one from the Open Quantum Materials Database"}, "values": {"filled_shells": {"Ba 5p": {"electrons_per_atom": 6.0, "centre_eV": -14.15, "lower_mark_eV": -14.3, "upper_mark_eV": -14.0}, "Zn 3d": {"electrons_per_atom": 10.0, "centre_eV": -7.35, "lower_mark_eV": -7.4, "upper_mark_eV": -7.3}}, "states_at_the_fermi_level_per_eV_per_atom": 0.61, "mean_states_per_eV_per_atom_in_ranges_from_the_fermi_level": {"−1.5 to 0 eV": 0.54, "−0.3 to 0 eV": 0.63, "0 to 0.3 eV": 0.68, "0 to 1.5 eV": 0.61}, "shares_at_the_fermi_level_percent": {"Ba 5d": 46, "the rest": 54}, "states_at_the_fermi_level_per_eV_per_atom_of_its_element": {"Ba 5d": 1.13, "Zn 3d": 0.004}}, "ground_state": {"method": "r²SCAN", "program": "our DFT code", "energy_above_hull_meV_per_atom": 4, "magnetic_order": "none"}, "notes_on_the_results": {"notes": ["Within 1.5 eV of the Fermi level the density of states, per eV and atom and averaged over about 0.1 eV, is highest (0.85) at +1.35 eV. Within 1.5 eV of the Fermi level it is lowest (0.41) at the lower end of that range.", "The rest of the states lies in shells that aren't named, such as most elements' outer s, or in no orbital, as between the atoms. At the Fermi level it is so large that the named shells are a poor description. Most metals' empty p shells aren't projected on, so their neighbours' counts and shares take in part of that weight."]}, "run_times": {"this_property": ["Our DFT code, r²SCAN single point with density of states, 2 runs (8 atoms, 320 k-points, 1,800-point k-mesh for the density of states): 25 to 28 s each on 16 vCPUs (AMD EPYC).", "Of these, the runs added for the analysis of the shells (methods run: r²SCAN) used 6.7 vCPU-minutes.", "Of these, the runs added for the analysis of the Fermi level (methods run: r²SCAN) used 7.5 vCPU-minutes.", "A calculation may also rest on runs that weren't added for it."]}}